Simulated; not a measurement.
{"formula": "Sc3Ni3Ga", "space_group": "Cmcm", "property": "relaxed structure and formation energy", "method": {"name": "r²SCAN", "program": "dft", "known_error": "On alloys and other crystals with few anions or none in our tests, it missed measured formation enthalpies by 0.05 eV per atom and volumes by 1.5% on average. Its competing phases and elements may have used any of our builds. Put on one zero, their energies agreed within 0.13 meV per atom in nine of ten, but about one magnetic run in fifty ended in another state."}, "notes": ["A learned potential took the relaxation's first steps, and DFT finished it. No distortion of lower symmetry was looked for, except any that an order of spins or orbitals brings, so the crystal may be unstable against one.", "The hull is built from a list of measured and predicted phases of these elements, in the same method. Most of those were relaxed by a learned potential and then loosely by DFT, which in a few left the potential's cell as it was.", "In our tests the cohesive energies of 22 transition metals missed by 0.4 eV per atom on average, and a compound carries its elements' errors in proportion.", "The states at the Fermi level are averaged over about 0.1 eV.", "A label such as Sc1 counts that element's sites, in the structure's order.", "The formation energy is relative to hcp Sc (ferromagnetic in r²SCAN, unlike the real metal; the moments lower that metal by about 40 meV per Sc atom), ferromagnetic fcc Ni and α-Ga.", "Our list of phases has no other structure of this formula, so none was compared."], "values": {"formation_energy_eV_per_atom": -0.539, "energy_above_hull_meV_per_atom": 34, "cohesive_energy_eV_per_atom": 4.66, "band_gap_eV": 0.0, "states_at_fermi_level_per_eV_per_atom": 0.64, "unenhanced_sommerfeld_coefficient_mJ_per_K2_per_mol_of_atoms": 1.5, "density_g_per_cm3": 5.64, "volume_Å3_per_atom": 16.02, "magnetic_order": "none", "dimensions_of_bonding": 3, "is_polar": false, "nearest_neighbours_Å": {"Ni–Ni": 2.33, "Ni–Ga": 2.45, "Sc–Ni": 2.6}, "neighbours": {"Sc1": "7 Ni (1 at 2.60, 2 at 2.82 and 4 at 2.87 Å), 2 Ga at 3.03 Å and 6 Sc (2 at 3.10 and 4 at 3.34 Å)", "Sc2": "6 Ni at 2.60 to 2.80 Å, 3 Ga (1 at 3.00 and 2 at 3.02 Å) and 6 Sc at 3.10 to 3.50 Å", "Ni1": "2 Ni at 2.33 Å (111° apart) and 7 Sc (1 at 2.60, 4 at 2.75 and 2 at 2.82 Å)", "Ni2": "2 Ni at 2.33 and 2.72 Å, 2 Ga at 2.45 Å and 6 Sc at 2.60 to 2.87 Å", "Ga": "4 Ni at 2.45 Å and 8 Sc (2 at 3.00, 4 at 3.02 and 2 at 3.03 Å) [distorted icosahedron]"}, "lowest_mixture_of_other_formulas": [{"formula": "Sc2Ni2Ga", "space_group": "Immm", "share_of_atoms": 0.714, "formation_energy_eV_per_atom": -0.615, "structure_is_by_analogy": true}, {"formula": "ScNi", "space_group": "Pm-3m", "share_of_atoms": 0.286, "formation_energy_eV_per_atom": -0.466, "structure_is_from": "the Materials Project"}], "energy_above_that_mixture_meV_per_atom": 34}, "structure": {"cell": {"a": 4.064, "b": 9.109, "c": 12.118}, "sites": [["Sc", "4c", 0, 0.017, 0.25], ["Sc", "8f", 0, 0.2979, 0.1054], ["Ni", "4c", 0, 0.7318, 0.25], ["Ni", "8f", 0, 0.4128, 0.5912], ["Ga", "4a", 0, 0, 0]], "relaxed_in": "r²SCAN", "before_relaxation": {"source": "a calculated one from the Alexandria database", "space_group": "Cmcm", "cell": {"a": 4.049, "b": 9.197, "c": 12.326}, "sites": [["Sc", "4c", 0, 0.0168, 0.25], ["Sc", "8f", 0, 0.2973, 0.1057], ["Ni", "4c", 0, 0.7334, 0.25], ["Ni", "8f", 0, 0.4123, 0.5916], ["Ga", "4a", 0, 0, 0]]}}, "notes_on_the_results": {"notes": ["The relaxed crystal is itself among the listed phases, one from Alexandria.", "No lower state came from starting with parallel or opposed spins."]}, "run_times": {"relaxation_and_ground_state": ["The learned potential PET-OMat, first guess at the structure, which DFT may not use (14 atoms): 9 s on 4 vCPUs (AMD EPYC).", "r²SCAN single point, 2 runs (14 atoms): 19 s (180 k-points, light settings) and 31 s (40 k-points, spin-polarised) on 4 vCPUs (AMD EPYC).", "r²SCAN single point, 9 runs: from 11 s (14 atoms, 180 k-points, spin-polarised, light settings) to 38 s (28 atoms, 90 k-points, spin-polarised, light settings) on 16 vCPUs (AMD EPYC), summing to 3.0 min.", "r²SCAN relaxation (14 atoms, 160 k-points, 5 steps): 13 s on 16 vCPUs (AMD EPYC).", "r²SCAN single point with band energies (14 atoms, 240 k-points, bands at 208 k-points): 22 s on 16 vCPUs (AMD EPYC).", "Together these used 61 vCPU-minutes."]}}